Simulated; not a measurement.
{"material": "amorphous TiZrO₄ on 4H-SiC", "family": "amorphous insulators on GaN and silicon carbide", "design": {"channel": "4H-SiC", "host": "Zr", "guest": "Ti", "share": 0.5, "nitrogen": 0}, "what": "one periodic stack of amorphous TiZrO₄ and 4H-SiC(0001), with two interfaces", "formula": "Ti16Zr16C120H24O76Si120", "method": "Quenched from the melt with the learned potential PET-MAD, and partly relaxed in r²SCAN with the channel's inner planes held. The barriers use this stack's line-up, HSE06 edges for the channel, and dielectric-dependent PBE0 edges for the vibrating glass. The channel is two mirrored halves, whose backs are capped with hydrogen and face each other across a gap.", "check_against_measurements": {"summary": "Barriers for holes were compared with 18 photoemission values from three groups, mostly of simple oxides on GaN. A change of insulator within one group's values was 0.63 eV off, against 1.03 eV for predicting no change, but among the metal oxides alone it was hardly better than predicting no change. Barriers for electrons failed the same check (1.6 eV off, no better than no change), and oxynitrides, the interface's own dipole and the other properties are unchecked.", "properties": {"barrier for holes": {"bar": "missed, with an error in a change of 0.63 eV, where 0.5 was allowed and predicting no change gives 1.03", "least_change_taken_as_resolved": "0.65 eV"}}, "failed": {"barrier for electrons": "an error in a change of 1.63 eV, against a bar of 0.50 and 1.60 for predicting no change"}}, "caveats": ["The hybrid's gaps of these glasses can miss those of real films by about 2 eV either way. Silica's is 9.9 eV against a measured 8.9 (Afanas'ev and Stesmans, 2000), and MgO's barriers on GaN are 2.3 eV for holes and 0.1 for electrons, against a measured 1.2 and 2.8 (Supardan and colleagues, 2019)."], "caution": "Some of these results are doubtful; see the notes after them.", "quench_ps": 13.8, "barriers_ev": {"electrons": -0.24, "holes": 2.139}, "r2scan_gap_at_one_k_point_ev": 1.828, "largest_force_left_ev_angstrom": 0.078, "structure_from_learned_potential": {"lattice_angstrom": [[9.228, 5.328, 0.0], [-9.228, 5.328, 0.0], [0.0, 0.0, 43.314]], "sites_fractional": [["Si", 0.0043, 0.503, 0.6326], ["Si", 0.1647, 0.8304, 0.6318], ["Si", 0.0, 0.0013, 0.6324], ["Si", 0.1684, 0.3333, 0.6315], ["Si", 0.3353, 0.669, 0.6331], ["Si", 0.3275, 0.1593, 0.6329], ["Si", 0.4998, 0.4973, 0.633], ["Si", 0.6697, 0.8387, 0.6343], ["Si", 0.5007, 0.0046, 0.634], ["Si", 0.6726, 0.3342, 0.6339], ["Si", 0.8308, 0.6646, 0.6343], ["Si", 0.8356, 0.1675, 0.6305], ["C", 0.1687, 0.6672, 0.6177], ["C", 0.3319, 0.9974, 0.6181], ["C", 0.1663, 0.1656, 0.6174], ["C", 0.3358, 0.502, 0.6184], ["C", 0.502, 0.8368, 0.6196], ["C", 0.5001, 0.3292, 0.6195], ["C", 0.6657, 0.6676, 0.6196], ["C", 0.8348, 0.0005, 0.6175], ["C", 0.6679, 0.1676, 0.6181], ["C", 0.836, 0.5018, 0.6185], ["C", 0.9978, 0.8323, 0.6189], ["C", 0.0024, 0.3359, 0.6177], ["Si", 0.1669, 0.6666, 0.5744], ["Si", 0.3332, 0.9996, 0.5746], ["Si", 0.1665, 0.1662, 0.5743], ["Si", 0.3341, 0.5007, 0.5747], ["Si", 0.5005, 0.8342, 0.5753], ["Si", 0.5, 0.3324, 0.5752], ["Si", 0.6664, 0.6669, 0.5753], ["Si", 0.8335, 0.9997, 0.5744], ["Si", 0.6664, 0.1668, 0.5747], ["Si", 0.8337, 0.5004, 0.5749], ["Si", 0.9992, 0.8328, 0.5749], ["Si", 0.0004, 0.334, 0.5743], ["C", 0.1667, 0.5, 0.5602], ["C", 0.3333, 0.8333, 0.5602], ["C", 0.1667, 1.0, 0.5602], ["C", 0.3333, 0.3333, 0.5602], ["C", 0.5, 0.6667, 0.5602], ["C", 0.5, 0.1667, 0.5602], ["C", 0.6667, 0.5, 0.5602], ["C", 0.8333, 0.8333, 0.5602], ["C", 0.6667, 1.0, 0.5602], ["C", 0.8333, 0.3333, 0.5602], ["C", 0.0, 0.6667, 0.5602], ["C", 0.0, 0.1667, 0.5602], ["Si", 0.1667, 0.5, 0.5164], ["Si", 0.3333, 0.8333, 0.5164], ["Si", 0.1667, 1.0, 0.5164], ["Si", 0.3333, 0.3333, 0.5164], ["Si", 0.5, 0.6667, 0.5164], ["Si", 0.5, 0.1667, 0.5164], ["Si", 0.6667, 0.5, 0.5164], ["Si", 0.8333, 0.8333, 0.5164], ["Si", 0.6667, 1.0, 0.5164], ["Si", 0.8333, 0.3333, 0.5164], ["Si", 0.0, 0.6667, 0.5164], ["Si", 0.0, 0.1667, 0.5164], ["C", 0.1667, 0.6667, 0.5019], ["C", 0.3333, 0.0, 0.5019], ["C", 0.1667, 0.1667, 0.5019], ["C", 0.3333, 0.5, 0.5019], ["C", 0.5, 0.8333, 0.5019], ["C", 0.5, 0.3333, 0.5019], ["C", 0.6667, 0.6667, 0.5019], ["C", 0.8333, 0.0, 0.5019], ["C", 0.6667, 0.1667, 0.5019], ["C", 0.8333, 0.5, 0.5019], ["C", 0.0, 0.8333, 0.5019], ["C", 0.0, 0.3333, 0.5019], ["Si", 0.1667, 0.6667, 0.4583], ["Si", 0.3333, 0.0, 0.4583], ["Si", 0.1667, 0.1667, 0.4583], ["Si", 0.3333, 0.5, 0.4583], ["Si", 0.5, 0.8333, 0.4583], ["Si", 0.5, 0.3333, 0.4583], ["Si", 0.6667, 0.6667, 0.4583], ["Si", 0.8333, 0.0, 0.4583], ["Si", 0.6667, 0.1667, 0.4583], ["Si", 0.8333, 0.5, 0.4583], ["Si", 0.0, 0.8333, 0.4583], ["Si", 0.0, 0.3333, 0.4583], ["C", 1.0, 0.5, 0.4439], ["C", 0.1667, 0.8333, 0.4439], ["C", 0.0, 0.0, 0.4439], ["C", 0.1667, 0.3333, 0.4439], ["C", 0.3333, 0.6667, 0.4439], ["C", 0.3333, 0.1667, 0.4439], ["C", 0.5, 0.5, 0.4439], ["C", 0.6667, 0.8333, 0.4439], ["C", 0.5, 1.0, 0.4439], ["C", 0.6667, 0.3333, 0.4439], ["C", 0.8333, 0.6667, 0.4439], ["C", 0.8333, 0.1667, 0.4439], ["Si", 1.0, 0.5, 0.4002], ["Si", 0.1667, 0.8333, 0.4002], ["Si", 0.0, 0.0, 0.4002], ["Si", 0.1667, 0.3333, 0.4002], ["Si", 0.3333, 0.6667, 0.4002], ["Si", 0.3333, 0.1667, 0.4002], ["Si", 0.5, 0.5, 0.4002], ["Si", 0.6667, 0.8333, 0.4002], ["Si", 0.5, 1.0, 0.4002], ["Si", 0.6667, 0.3333, 0.4002], ["Si", 0.8333, 0.6667, 0.4002], ["Si", 0.8333, 0.1667, 0.4002], ["C", 0.1667, 0.6667, 0.3856], ["C", 0.3333, 0.0, 0.3856], ["C", 0.1667, 0.1667, 0.3856], ["C", 0.3333, 0.5, 0.3856], ["C", 0.5, 0.8333, 0.3856], ["C", 0.5, 0.3333, 0.3856], ["C", 0.6667, 0.6667, 0.3856], ["C", 0.8333, 0.0, 0.3856], ["C", 0.6667, 0.1667, 0.3856], ["C", 0.8333, 0.5, 0.3856], ["C", 0.0, 0.8333, 0.3856], ["C", 0.0, 0.3333, 0.3856], ["H", 0.1667, 0.6667, 0.3609], ["H", 0.3333, 0.0, 0.3609], ["H", 0.1667, 0.1667, 0.3609], ["H", 0.3333, 0.5, 0.3609], ["H", 0.5, 0.8333, 0.3609], ["H", 0.5, 0.3333, 0.3609], ["H", 0.6667, 0.6667, 0.3609], ["H", 0.8333, 0.0, 0.3609], ["H", 0.6667, 0.1667, 0.3609], ["H", 0.8333, 0.5, 0.3609], ["H", 0.0, 0.8333, 0.3609], ["H", 0.0, 0.3333, 0.3609], ["Si", 0.9997, 0.5062, 0.0001], ["Si", 0.1649, 0.8386, 0.0005], ["Si", 0.9987, 0.0052, 0.0006], ["Si", 0.1636, 0.336, 0.0011], ["Si", 0.3298, 0.669, 0.9998], ["Si", 0.3301, 0.1715, 0.0007], ["Si", 0.4971, 0.5008, 0.0006], ["Si", 0.6669, 0.8366, 0.9997], ["Si", 0.4976, 0.0039, 0.9967], ["Si", 0.6639, 0.3388, 0.9987], ["Si", 0.8295, 0.6666, 0.0001], ["Si", 0.8313, 0.1689, 0.0002], ["C", 0.1656, 0.672, 0.0149], ["C", 0.3326, 0.004, 0.0138], ["C", 0.1639, 0.17, 0.0156], ["C", 0.3315, 0.5024, 0.0146], ["C", 0.4988, 0.8369, 0.0129], ["C", 0.498, 0.3355, 0.0149], ["C", 0.664, 0.668, 0.0142], ["C", 0.8319, 0.0025, 0.0149], ["C", 0.6639, 0.1699, 0.0128], ["C", 0.8317, 0.5018, 0.0146], ["C", 0.9964, 0.8357, 0.0142], ["C", 0.998, 0.3375, 0.0144], ["Si", 0.1666, 0.6678, 0.0582], ["Si", 0.3337, 0.0007, 0.0577], ["Si", 0.1662, 0.1672, 0.0586], ["Si", 0.3332, 0.5004, 0.0582], ["Si", 0.4998, 0.8344, 0.0573], ["Si", 0.4998, 0.3336, 0.0582], ["Si", 0.6662, 0.6668, 0.058], ["Si", 0.8331, 0.0003, 0.0582], ["Si", 0.6657, 0.1671, 0.0572], ["Si", 0.833, 0.5, 0.058], ["Si", 0.9993, 0.8336, 0.058], ["Si", 0.9996, 0.3341, 0.0581], ["C", 0.1667, 0.5, 0.0725], ["C", 0.3333, 0.8333, 0.0725], ["C", 0.1667, 1.0, 0.0725], ["C", 0.3333, 0.3333, 0.0725], ["C", 0.5, 0.6667, 0.0725], ["C", 0.5, 0.1667, 0.0725], ["C", 0.6667, 0.5, 0.0725], ["C", 0.8333, 0.8333, 0.0725], ["C", 0.6667, 1.0, 0.0725], ["C", 0.8333, 0.3333, 0.0725], ["C", 0.0, 0.6667, 0.0725], ["C", 0.0, 0.1667, 0.0725], ["Si", 0.1667, 0.5, 0.1163], ["Si", 0.3333, 0.8333, 0.1163], ["Si", 0.1667, 1.0, 0.1163], ["Si", 0.3333, 0.3333, 0.1163], ["Si", 0.5, 0.6667, 0.1163], ["Si", 0.5, 0.1667, 0.1163], ["Si", 0.6667, 0.5, 0.1163], ["Si", 0.8333, 0.8333, 0.1163], ["Si", 0.6667, 1.0, 0.1163], ["Si", 0.8333, 0.3333, 0.1163], ["Si", 0.0, 0.6667, 0.1163], ["Si", 0.0, 0.1667, 0.1163], ["C", 0.1667, 0.6667, 0.1308], ["C", 0.3333, 0.0, 0.1308], ["C", 0.1667, 0.1667, 0.1308], ["C", 0.3333, 0.5, 0.1308], ["C", 0.5, 0.8333, 0.1308], ["C", 0.5, 0.3333, 0.1308], ["C", 0.6667, 0.6667, 0.1308], ["C", 0.8333, 0.0, 0.1308], ["C", 0.6667, 0.1667, 0.1308], ["C", 0.8333, 0.5, 0.1308], ["C", 0.0, 0.8333, 0.1308], ["C", 0.0, 0.3333, 0.1308], ["Si", 0.1667, 0.6667, 0.1744], ["Si", 0.3333, 0.0, 0.1744], ["Si", 0.1667, 0.1667, 0.1744], ["Si", 0.3333, 0.5, 0.1744], ["Si", 0.5, 0.8333, 0.1744], ["Si", 0.5, 0.3333, 0.1744], ["Si", 0.6667, 0.6667, 0.1744], ["Si", 0.8333, 0.0, 0.1744], ["Si", 0.6667, 0.1667, 0.1744], ["Si", 0.8333, 0.5, 0.1744], ["Si", 0.0, 0.8333, 0.1744], ["Si", 0.0, 0.3333, 0.1744], ["C", 1.0, 0.5, 0.1888], ["C", 0.1667, 0.8333, 0.1888], ["C", 0.0, 0.0, 0.1888], ["C", 0.1667, 0.3333, 0.1888], ["C", 0.3333, 0.6667, 0.1888], ["C", 0.3333, 0.1667, 0.1888], ["C", 0.5, 0.5, 0.1888], ["C", 0.6667, 0.8333, 0.1888], ["C", 0.5, 1.0, 0.1888], ["C", 0.6667, 0.3333, 0.1888], ["C", 0.8333, 0.6667, 0.1888], ["C", 0.8333, 0.1667, 0.1888], ["Si", 1.0, 0.5, 0.2325], ["Si", 0.1667, 0.8333, 0.2325], ["Si", 0.0, 0.0, 0.2325], ["Si", 0.1667, 0.3333, 0.2325], ["Si", 0.3333, 0.6667, 0.2325], ["Si", 0.3333, 0.1667, 0.2325], ["Si", 0.5, 0.5, 0.2325], ["Si", 0.6667, 0.8333, 0.2325], ["Si", 0.5, 1.0, 0.2325], ["Si", 0.6667, 0.3333, 0.2325], ["Si", 0.8333, 0.6667, 0.2325], ["Si", 0.8333, 0.1667, 0.2325], ["C", 0.1667, 0.6667, 0.2471], ["C", 0.3333, 0.0, 0.2471], ["C", 0.1667, 0.1667, 0.2471], ["C", 0.3333, 0.5, 0.2471], ["C", 0.5, 0.8333, 0.2471], ["C", 0.5, 0.3333, 0.2471], ["C", 0.6667, 0.6667, 0.2471], ["C", 0.8333, 0.0, 0.2471], ["C", 0.6667, 0.1667, 0.2471], ["C", 0.8333, 0.5, 0.2471], ["C", 0.0, 0.8333, 0.2471], ["C", 0.0, 0.3333, 0.2471], ["H", 0.1667, 0.6667, 0.2718], ["H", 0.3333, 0.0, 0.2718], ["H", 0.1667, 0.1667, 0.2718], ["H", 0.3333, 0.5, 0.2718], ["H", 0.5, 0.8333, 0.2718], ["H", 0.5, 0.3333, 0.2718], ["H", 0.6667, 0.6667, 0.2718], ["H", 0.8333, 0.0, 0.2718], ["H", 0.6667, 0.1667, 0.2718], ["H", 0.8333, 0.5, 0.2718], ["H", 0.0, 0.8333, 0.2718], ["H", 0.0, 0.3333, 0.2718], ["O", 0.6868, 0.2638, 0.8031], ["O", 0.355, 0.7394, 0.7415], ["O", 0.6826, 0.8411, 0.9623], ["O", 0.4749, 0.355, 0.9111], ["O", 0.0633, 0.7509, 0.7275], ["O", 0.665, 0.6536, 0.9121], ["O", 0.3093, 0.6542, 0.9626], ["Zr", 0.4107, 0.816, 0.8357], ["Ti", 0.8699, 0.2895, 0.816], ["O", 0.0176, 0.5079, 0.6708], ["Zr", 0.4938, 0.0071, 0.9114], ["O", 0.7866, 0.6295, 0.7436], ["Zr", 0.0984, 0.3534, 0.7602], ["O", 0.8128, 0.5071, 0.9095], ["O", 0.7951, 0.0876, 0.8111], ["O", 0.3242, 0.0508, 0.9094], ["O", 0.573, 0.6281, 0.7247], ["O", 0.2407, 0.7589, 0.8], ["O", 0.981, 0.2236, 0.7202], ["O", 0.814, 0.6499, 0.672], ["O", 0.8949, 0.4529, 0.8448], ["Ti", 0.2645, 0.157, 0.7708], ["O", 0.8808, 0.2742, 0.7695], ["Zr", 0.2664, 0.4714, 0.8301], ["O", 0.3135, 0.1776, 0.9633], ["O", 0.6759, 0.1823, 0.8988], ["O", 0.2186, 0.137, 0.728], ["O", 0.8275, 0.0011, 0.9014], ["Zr", 0.6769, 0.0924, 0.7677], ["O", 0.0656, 0.5094, 0.7305], ["Ti", 0.9347, 0.5827, 0.7481], ["O", 0.5062, 0.2601, 0.8511], ["O", 0.4997, 0.2978, 0.7141], ["O", 0.842, 0.1632, 0.9629], ["O", 0.8676, 0.8284, 0.7893], ["O", 0.1799, 0.3301, 0.6688], ["O", 0.0052, 0.3483, 0.9145], ["Ti", 0.6453, 0.4853, 0.9318], ["O", 0.6886, 0.866, 0.6715], ["Ti", 0.5823, 0.3503, 0.8158], ["Ti", 0.1741, 0.5321, 0.9339], ["O", 0.3006, 0.1378, 0.6708], ["O", 0.3097, 0.5024, 0.7832], ["O", 0.4994, 0.9285, 0.7931], ["O", 0.7208, 0.9446, 0.7445], ["O", 0.5193, 0.8327, 0.9107], ["O", 0.174, 0.1801, 0.9139], ["O", 0.8865, 0.9089, 0.8425], ["Zr", 0.6719, 0.5099, 0.7036], ["O", 0.495, 0.4771, 0.6712], ["O", 0.4986, 0.0272, 0.6712], ["Ti", 0.0457, 0.9109, 0.8189], ["O", 0.0698, 0.4177, 0.8074], ["O", 0.0117, 0.022, 0.9624], ["O", 0.953, 0.5723, 0.788], ["Ti", 0.1738, 0.0121, 0.9356], ["O", 0.2717, 0.3316, 0.8571], ["Ti", 0.7662, 0.7891, 0.7537], ["Zr", 0.32, 0.1874, 0.8726], ["O", 0.4121, 0.9423, 0.8665], ["O", 0.4923, 0.0075, 0.9593], ["O", 0.4849, 0.0888, 0.755], ["O", 0.7931, 0.4263, 0.7253], ["Zr", 0.3187, 0.3184, 0.6976], ["O", 0.4311, 0.2966, 0.7889], ["O", 0.4917, 0.4899, 0.9623], ["Zr", 0.1137, 0.9442, 0.7035], ["O", 0.2145, 0.6184, 0.8486], ["O", 0.1537, 0.8485, 0.9623], ["O", 0.1281, 0.1978, 0.7819], ["O", 0.3267, 0.6749, 0.6708], ["O", 0.1819, 0.0527, 0.8409], ["Zr", 0.8885, 0.3368, 0.7008], ["O", 0.0332, 0.7582, 0.8377], ["O", 0.0308, 0.8707, 0.9131], ["O", 0.6574, 0.3603, 0.9615], ["Ti", 0.8164, 0.0279, 0.8532], ["O", 0.1533, 0.8195, 0.6699], ["Zr", 0.21, 0.6997, 0.7032], ["O", 0.5921, 0.7138, 0.78], ["Ti", 0.3301, 0.3587, 0.935], ["O", 0.9196, 0.9049, 0.7241], ["O", 0.3021, 0.4855, 0.9146], ["Ti", 0.3373, 0.8895, 0.7675], ["O", 0.6947, 0.3427, 0.6715], ["Ti", 0.0611, 0.6126, 0.8243], ["Zr", 0.9887, 0.683, 0.9312], ["O", 0.9989, 0.0018, 0.6707], ["O", 0.6868, 0.141, 0.718], ["Ti", 0.5011, 0.1177, 0.7086], ["O", 0.0134, 0.526, 0.9624], ["O", 0.2864, 0.4383, 0.7294], ["O", 0.8452, 0.1721, 0.6682], ["O", 0.8247, 0.6549, 0.9622], ["Ti", 0.4311, 0.6153, 0.7508], ["Zr", 0.6794, 0.7312, 0.8225], ["Zr", 0.8552, 0.3571, 0.8881], ["O", 0.4625, 0.6435, 0.8348], ["Ti", 0.6736, 0.822, 0.9207], ["O", 0.906, 0.2311, 0.8574], ["Zr", 0.8284, 0.0143, 0.7021], ["Zr", 0.9708, 0.155, 0.9314], ["O", 0.1617, 0.338, 0.9626], ["O", 0.6346, 0.8854, 0.8493], ["O", 0.1992, 0.9679, 0.7818], ["O", 0.131, 0.6408, 0.9097], ["O", 0.6691, 0.5444, 0.8247], ["O", 0.3122, 0.9351, 0.7181]]}, "structure_after_r2scan": {"lattice_angstrom": [[9.228, 5.328, 0.0], [-9.228, 5.328, 0.0], [0.0, 0.0, 43.314]], "sites_fractional": [["Si", 0.0046, 0.5015, 0.6324], ["Si", 0.1655, 0.8292, 0.6316], ["Si", 0.0004, 0.9996, 0.6323], ["Si", 0.1689, 0.3319, 0.6316], ["Si", 0.3358, 0.6677, 0.6328], ["Si", 0.3274, 0.1579, 0.6325], ["Si", 0.5003, 0.4955, 0.633], ["Si", 0.6695, 0.8368, 0.6342], ["Si", 0.5011, 0.0033, 0.6338], ["Si", 0.6736, 0.3329, 0.6336], ["Si", 0.8314, 0.663, 0.6339], ["Si", 0.8361, 0.1658, 0.6305], ["C", 0.1691, 0.6659, 0.6177], ["C", 0.3324, 0.9963, 0.6181], ["C", 0.1661, 0.1645, 0.6173], ["C", 0.3363, 0.5007, 0.6185], ["C", 0.5022, 0.8356, 0.6196], ["C", 0.5005, 0.328, 0.6195], ["C", 0.6658, 0.6661, 0.6197], ["C", 0.835, 0.9989, 0.6176], ["C", 0.6686, 0.1661, 0.6181], ["C", 0.8366, 0.5008, 0.6184], ["C", 0.9985, 0.831, 0.6189], ["C", 0.0027, 0.3343, 0.6178], ["Si", 0.1669, 0.6664, 0.5744], ["Si", 0.3333, 0.9993, 0.5746], ["Si", 0.1663, 0.166, 0.5743], ["Si", 0.3342, 0.5004, 0.5748], ["Si", 0.5006, 0.834, 0.5753], ["Si", 0.5001, 0.332, 0.5752], ["Si", 0.6663, 0.6666, 0.5753], ["Si", 0.8335, 0.9995, 0.5744], ["Si", 0.6665, 0.1665, 0.5746], ["Si", 0.8339, 0.5002, 0.5748], ["Si", 0.9993, 0.8326, 0.5749], ["Si", 0.0006, 0.3337, 0.5744], ["C", 0.1667, 0.5, 0.5602], ["C", 0.3333, 0.8333, 0.5602], ["C", 0.1667, 1.0, 0.5602], ["C", 0.3333, 0.3333, 0.5602], ["C", 0.5, 0.6667, 0.5602], ["C", 0.5, 0.1667, 0.5602], ["C", 0.6667, 0.5, 0.5602], ["C", 0.8333, 0.8333, 0.5602], ["C", 0.6667, 1.0, 0.5602], ["C", 0.8333, 0.3333, 0.5602], ["C", 0.0, 0.6667, 0.5602], ["C", 0.0, 0.1667, 0.5602], ["Si", 0.1667, 0.5, 0.5164], ["Si", 0.3333, 0.8333, 0.5164], ["Si", 0.1667, 1.0, 0.5164], ["Si", 0.3333, 0.3333, 0.5164], ["Si", 0.5, 0.6667, 0.5164], ["Si", 0.5, 0.1667, 0.5164], ["Si", 0.6667, 0.5, 0.5164], ["Si", 0.8333, 0.8333, 0.5164], ["Si", 0.6667, 1.0, 0.5164], ["Si", 0.8333, 0.3333, 0.5164], ["Si", 0.0, 0.6667, 0.5164], ["Si", 0.0, 0.1667, 0.5164], ["C", 0.1667, 0.6667, 0.5019], ["C", 0.3333, 0.0, 0.5019], ["C", 0.1667, 0.1667, 0.5019], ["C", 0.3333, 0.5, 0.5019], ["C", 0.5, 0.8333, 0.5019], ["C", 0.5, 0.3333, 0.5019], ["C", 0.6667, 0.6667, 0.5019], ["C", 0.8333, 0.0, 0.5019], ["C", 0.6667, 0.1667, 0.5019], ["C", 0.8333, 0.5, 0.5019], ["C", 0.0, 0.8333, 0.5019], ["C", 0.0, 0.3333, 0.5019], ["Si", 0.1667, 0.6667, 0.4583], ["Si", 0.3333, 0.0, 0.4583], ["Si", 0.1667, 0.1667, 0.4583], ["Si", 0.3333, 0.5, 0.4583], ["Si", 0.5, 0.8333, 0.4583], ["Si", 0.5, 0.3333, 0.4583], ["Si", 0.6667, 0.6667, 0.4583], ["Si", 0.8333, 0.0, 0.4583], ["Si", 0.6667, 0.1667, 0.4583], ["Si", 0.8333, 0.5, 0.4583], ["Si", 0.0, 0.8333, 0.4583], ["Si", 0.0, 0.3333, 0.4583], ["C", 1.0, 0.5, 0.4439], ["C", 0.1667, 0.8333, 0.4439], ["C", 0.0, 0.0, 0.4439], ["C", 0.1667, 0.3333, 0.4439], ["C", 0.3333, 0.6667, 0.4439], ["C", 0.3333, 0.1667, 0.4439], ["C", 0.5, 0.5, 0.4439], ["C", 0.6667, 0.8333, 0.4439], ["C", 0.5, 1.0, 0.4439], ["C", 0.6667, 0.3333, 0.4439], ["C", 0.8333, 0.6667, 0.4439], ["C", 0.8333, 0.1667, 0.4439], ["Si", 1.0, 0.5, 0.4002], ["Si", 0.1667, 0.8333, 0.4002], ["Si", 0.0, 0.0, 0.4002], ["Si", 0.1667, 0.3333, 0.4002], ["Si", 0.3333, 0.6667, 0.4002], ["Si", 0.3333, 0.1667, 0.4002], ["Si", 0.5, 0.5, 0.4002], ["Si", 0.6667, 0.8333, 0.4002], ["Si", 0.5, 1.0, 0.4002], ["Si", 0.6667, 0.3333, 0.4002], ["Si", 0.8333, 0.6667, 0.4002], ["Si", 0.8333, 0.1667, 0.4002], ["C", 0.1667, 0.6667, 0.3856], ["C", 0.3333, 0.0, 0.3856], ["C", 0.1667, 0.1667, 0.3856], ["C", 0.3333, 0.5, 0.3856], ["C", 0.5, 0.8333, 0.3856], ["C", 0.5, 0.3333, 0.3856], ["C", 0.6667, 0.6667, 0.3856], ["C", 0.8333, 0.0, 0.3856], ["C", 0.6667, 0.1667, 0.3856], ["C", 0.8333, 0.5, 0.3856], ["C", 0.0, 0.8333, 0.3856], ["C", 0.0, 0.3333, 0.3856], ["H", 0.1667, 0.6667, 0.3609], ["H", 0.3333, 0.0, 0.3609], ["H", 0.1667, 0.1667, 0.3609], ["H", 0.3333, 0.5, 0.3609], ["H", 0.5, 0.8333, 0.3609], ["H", 0.5, 0.3333, 0.3609], ["H", 0.6667, 0.6667, 0.3609], ["H", 0.8333, 0.0, 0.3609], ["H", 0.6667, 0.1667, 0.3609], ["H", 0.8333, 0.5, 0.3609], ["H", 0.0, 0.8333, 0.3609], ["H", 0.0, 0.3333, 0.3609], ["Si", 0.0001, 0.5031, 0.0002], ["Si", 0.1654, 0.8357, 0.0008], ["Si", 0.9994, 0.0024, 0.0007], ["Si", 0.1641, 0.3333, 0.0012], ["Si", 0.3304, 0.6661, 0.9999], ["Si", 0.3307, 0.1687, 0.0009], ["Si", 0.4975, 0.4979, 0.0007], ["Si", 0.6674, 0.834, 0.9997], ["Si", 0.498, 0.0006, 0.997], ["Si", 0.6645, 0.3357, 0.9991], ["Si", 0.83, 0.6638, 0.0], ["Si", 0.832, 0.1664, 0.0001], ["C", 0.1662, 0.6696, 0.0148], ["C", 0.333, 0.0016, 0.0138], ["C", 0.1645, 0.1678, 0.0156], ["C", 0.332, 0.5, 0.0145], ["C", 0.4992, 0.8341, 0.0129], ["C", 0.4984, 0.3331, 0.015], ["C", 0.6646, 0.6657, 0.014], ["C", 0.8323, 0.0002, 0.0148], ["C", 0.6646, 0.1673, 0.0127], ["C", 0.8325, 0.4996, 0.0146], ["C", 0.9968, 0.8333, 0.0141], ["C", 0.9985, 0.3351, 0.0143], ["Si", 0.1666, 0.6673, 0.0582], ["Si", 0.3337, 0.0002, 0.0577], ["Si", 0.1662, 0.1668, 0.0586], ["Si", 0.3332, 0.4999, 0.0582], ["Si", 0.4998, 0.8336, 0.0573], ["Si", 0.4998, 0.333, 0.0582], ["Si", 0.6662, 0.6663, 0.0579], ["Si", 0.8331, 0.9998, 0.0581], ["Si", 0.666, 0.1666, 0.0572], ["Si", 0.8332, 0.4996, 0.058], ["Si", 0.9991, 0.8331, 0.058], ["Si", 0.9995, 0.3336, 0.0581], ["C", 0.1667, 0.5, 0.0725], ["C", 0.3333, 0.8333, 0.0725], ["C", 0.1667, 1.0, 0.0725], ["C", 0.3333, 0.3333, 0.0725], ["C", 0.5, 0.6667, 0.0725], ["C", 0.5, 0.1667, 0.0725], ["C", 0.6667, 0.5, 0.0725], ["C", 0.8333, 0.8333, 0.0725], ["C", 0.6667, 1.0, 0.0725], ["C", 0.8333, 0.3333, 0.0725], ["C", 0.0, 0.6667, 0.0725], ["C", 0.0, 0.1667, 0.0725], ["Si", 0.1667, 0.5, 0.1163], ["Si", 0.3333, 0.8333, 0.1163], ["Si", 0.1667, 1.0, 0.1163], ["Si", 0.3333, 0.3333, 0.1163], ["Si", 0.5, 0.6667, 0.1163], ["Si", 0.5, 0.1667, 0.1163], ["Si", 0.6667, 0.5, 0.1163], ["Si", 0.8333, 0.8333, 0.1163], ["Si", 0.6667, 1.0, 0.1163], ["Si", 0.8333, 0.3333, 0.1163], ["Si", 0.0, 0.6667, 0.1163], ["Si", 0.0, 0.1667, 0.1163], ["C", 0.1667, 0.6667, 0.1308], ["C", 0.3333, 0.0, 0.1308], ["C", 0.1667, 0.1667, 0.1308], ["C", 0.3333, 0.5, 0.1308], ["C", 0.5, 0.8333, 0.1308], ["C", 0.5, 0.3333, 0.1308], ["C", 0.6667, 0.6667, 0.1308], ["C", 0.8333, 0.0, 0.1308], ["C", 0.6667, 0.1667, 0.1308], ["C", 0.8333, 0.5, 0.1308], ["C", 0.0, 0.8333, 0.1308], ["C", 0.0, 0.3333, 0.1308], ["Si", 0.1667, 0.6667, 0.1744], ["Si", 0.3333, 0.0, 0.1744], ["Si", 0.1667, 0.1667, 0.1744], ["Si", 0.3333, 0.5, 0.1744], ["Si", 0.5, 0.8333, 0.1744], ["Si", 0.5, 0.3333, 0.1744], ["Si", 0.6667, 0.6667, 0.1744], ["Si", 0.8333, 0.0, 0.1744], ["Si", 0.6667, 0.1667, 0.1744], ["Si", 0.8333, 0.5, 0.1744], ["Si", 0.0, 0.8333, 0.1744], ["Si", 0.0, 0.3333, 0.1744], ["C", 1.0, 0.5, 0.1888], ["C", 0.1667, 0.8333, 0.1888], ["C", 0.0, 0.0, 0.1888], ["C", 0.1667, 0.3333, 0.1888], ["C", 0.3333, 0.6667, 0.1888], ["C", 0.3333, 0.1667, 0.1888], ["C", 0.5, 0.5, 0.1888], ["C", 0.6667, 0.8333, 0.1888], ["C", 0.5, 1.0, 0.1888], ["C", 0.6667, 0.3333, 0.1888], ["C", 0.8333, 0.6667, 0.1888], ["C", 0.8333, 0.1667, 0.1888], ["Si", 1.0, 0.5, 0.2325], ["Si", 0.1667, 0.8333, 0.2325], ["Si", 0.0, 0.0, 0.2325], ["Si", 0.1667, 0.3333, 0.2325], ["Si", 0.3333, 0.6667, 0.2325], ["Si", 0.3333, 0.1667, 0.2325], ["Si", 0.5, 0.5, 0.2325], ["Si", 0.6667, 0.8333, 0.2325], ["Si", 0.5, 1.0, 0.2325], ["Si", 0.6667, 0.3333, 0.2325], ["Si", 0.8333, 0.6667, 0.2325], ["Si", 0.8333, 0.1667, 0.2325], ["C", 0.1667, 0.6667, 0.2471], ["C", 0.3333, 0.0, 0.2471], ["C", 0.1667, 0.1667, 0.2471], ["C", 0.3333, 0.5, 0.2471], ["C", 0.5, 0.8333, 0.2471], ["C", 0.5, 0.3333, 0.2471], ["C", 0.6667, 0.6667, 0.2471], ["C", 0.8333, 0.0, 0.2471], ["C", 0.6667, 0.1667, 0.2471], ["C", 0.8333, 0.5, 0.2471], ["C", 0.0, 0.8333, 0.2471], ["C", 0.0, 0.3333, 0.2471], ["H", 0.1667, 0.6667, 0.2718], ["H", 0.3333, 0.0, 0.2718], ["H", 0.1667, 0.1667, 0.2718], ["H", 0.3333, 0.5, 0.2718], ["H", 0.5, 0.8333, 0.2718], ["H", 0.5, 0.3333, 0.2718], ["H", 0.6667, 0.6667, 0.2718], ["H", 0.8333, 0.0, 0.2718], ["H", 0.6667, 0.1667, 0.2718], ["H", 0.8333, 0.5, 0.2718], ["H", 0.0, 0.8333, 0.2718], ["H", 0.0, 0.3333, 0.2718], ["O", 0.6887, 0.2506, 0.8038], ["O", 0.357, 0.7332, 0.7417], ["O", 0.6844, 0.8378, 0.9622], ["O", 0.4771, 0.3481, 0.9114], ["O", 0.0634, 0.7445, 0.7268], ["O", 0.6669, 0.6468, 0.9121], ["O", 0.3108, 0.6492, 0.9626], ["Zr", 0.4151, 0.8066, 0.8361], ["Ti", 0.8731, 0.2787, 0.8162], ["O", 0.0188, 0.5049, 0.6708], ["Zr", 0.4942, 0.9969, 0.912], ["O", 0.7892, 0.6227, 0.7431], ["Zr", 0.1019, 0.347, 0.7601], ["O", 0.8141, 0.4997, 0.9099], ["O", 0.8012, 0.0768, 0.8109], ["O", 0.325, 0.0416, 0.9096], ["O", 0.575, 0.6199, 0.7247], ["O", 0.2451, 0.7522, 0.8002], ["O", 0.9839, 0.2185, 0.7204], ["O", 0.8152, 0.6474, 0.6718], ["O", 0.8998, 0.4445, 0.8449], ["Ti", 0.2661, 0.1485, 0.7707], ["O", 0.8838, 0.2651, 0.77], ["Zr", 0.2716, 0.462, 0.83], ["O", 0.3148, 0.1727, 0.9633], ["O", 0.676, 0.1725, 0.8999], ["O", 0.2217, 0.1319, 0.7281], ["O", 0.8303, 0.9931, 0.9016], ["Zr", 0.682, 0.0829, 0.7677], ["O", 0.0692, 0.5043, 0.7308], ["Ti", 0.9385, 0.5775, 0.7478], ["O", 0.5116, 0.2513, 0.8518], ["O", 0.5029, 0.2899, 0.7138], ["O", 0.8433, 0.1597, 0.9627], ["O", 0.8727, 0.8185, 0.7891], ["O", 0.1825, 0.3287, 0.6689], ["O", 0.0063, 0.3416, 0.9141], ["Ti", 0.6475, 0.4789, 0.9325], ["O", 0.6881, 0.8619, 0.6716], ["Ti", 0.5845, 0.3376, 0.8161], ["Ti", 0.1762, 0.5248, 0.9343], ["O", 0.2984, 0.135, 0.6704], ["O", 0.3129, 0.4956, 0.783], ["O", 0.5034, 0.919, 0.7934], ["O", 0.7222, 0.9358, 0.744], ["O", 0.521, 0.8231, 0.9101], ["O", 0.1754, 0.1725, 0.9139], ["O", 0.8887, 0.8974, 0.8423], ["Zr", 0.6764, 0.5038, 0.7027], ["O", 0.4964, 0.4728, 0.6713], ["O", 0.4995, 0.0256, 0.6711], ["Ti", 0.0501, 0.9019, 0.8191], ["O", 0.0729, 0.4065, 0.8078], ["O", 0.0126, 0.0169, 0.9624], ["O", 0.9587, 0.5652, 0.7879], ["Ti", 0.1741, 0.0049, 0.9358], ["O", 0.2751, 0.3206, 0.8568], ["Ti", 0.7701, 0.7821, 0.7535], ["Zr", 0.3243, 0.1793, 0.8732], ["O", 0.4168, 0.9351, 0.8663], ["O", 0.4931, 0.0007, 0.9595], ["O", 0.4901, 0.0784, 0.755], ["O", 0.7974, 0.4207, 0.7253], ["Zr", 0.3206, 0.3139, 0.6971], ["O", 0.4339, 0.2857, 0.7893], ["O", 0.4922, 0.4847, 0.9623], ["Zr", 0.1158, 0.9402, 0.7031], ["O", 0.2199, 0.6093, 0.8482], ["O", 0.1547, 0.8435, 0.9624], ["O", 0.1327, 0.1924, 0.7821], ["O", 0.3283, 0.6727, 0.6707], ["O", 0.1856, 0.0421, 0.8415], ["Zr", 0.8933, 0.3332, 0.7004], ["O", 0.0371, 0.749, 0.838], ["O", 0.0316, 0.8627, 0.9131], ["O", 0.6582, 0.3542, 0.9618], ["Ti", 0.8187, 0.0169, 0.8532], ["O", 0.155, 0.8169, 0.6698], ["Zr", 0.2122, 0.696, 0.7028], ["O", 0.597, 0.7046, 0.7801], ["Ti", 0.3319, 0.3511, 0.9353], ["O", 0.923, 0.9001, 0.7242], ["O", 0.3029, 0.4778, 0.9146], ["Ti", 0.3421, 0.8795, 0.7678], ["O", 0.6988, 0.3418, 0.6712], ["Ti", 0.0636, 0.6028, 0.8244], ["Zr", 0.9909, 0.6758, 0.9315], ["O", 0.9987, 0.9974, 0.6708], ["O", 0.6923, 0.137, 0.7182], ["Ti", 0.5051, 0.1117, 0.7091], ["O", 0.0137, 0.5194, 0.9623], ["O", 0.2896, 0.4328, 0.7295], ["O", 0.8471, 0.1685, 0.6683], ["O", 0.8256, 0.6498, 0.962], ["Ti", 0.4347, 0.6083, 0.7506], ["Zr", 0.684, 0.7191, 0.8224], ["Zr", 0.8534, 0.3479, 0.8885], ["O", 0.4678, 0.6326, 0.8347], ["Ti", 0.6761, 0.815, 0.9208], ["O", 0.9005, 0.2184, 0.8578], ["Zr", 0.8302, 0.0086, 0.7015], ["Zr", 0.9715, 0.149, 0.9318], ["O", 0.1627, 0.3335, 0.9625], ["O", 0.6378, 0.8748, 0.8492], ["O", 0.2011, 0.9604, 0.7822], ["O", 0.1359, 0.6367, 0.9102], ["O", 0.6748, 0.5322, 0.8239], ["O", 0.3131, 0.9289, 0.7183]]}, "definitions": "The barrier for holes is the channel's valence edge less the insulator's, and that for electrons is the insulator's conduction edge less the channel's. By our own rule, the glass's valence edge passes over one filled level for every 20 anions, which in oxides usually puts it 0.2 to 0.7 eV under the highest, and with nitrogen can put it further. Its conduction edge passes over up to as many empty levels that are spread over fewer than ten atoms.", "notes_on_the_results": {"known_limit": "Against 12 measured cases on GaN and SiC, ten of this method's conduction edges were within about 0.8 eV, as often high as low. MgO's was about 3 eV too low, and that of an oxide of Al and Ti 1.5 eV too high. So a change in the barrier for electrons between insulators was no better than predicting none. "}, "run_times": ["r²SCAN and HSE06 on the channel's crystal (8 atoms): 8 s on 16 vCPUs (Intel Xeon).", "melt, quench and vibrations of the glass with PET-MAD, 6 runs (102 atoms): 2,194 to 2,391 s each on 4 vCPUs (AMD EPYC).", "r²SCAN relaxation of the glass in the DFT code, 6 runs (102 atoms): 197 to 499 s each on 16 vCPUs (AMD EPYC, Intel Xeon).", "levels of the glass in the DFT code, once with HSE06 and twice with dielectric-dependent PBE0, 6 runs (102 atoms): 235 to 351 s each on 16 vCPUs (AMD EPYC, Intel Xeon).", "melt and quench of the insulator on the channel with PET-MAD, 10 runs (276 atoms): 618 to 2,165 s each on 16 vCPUs (AMD EPYC, Intel Xeon).", "r²SCAN relaxation of the stack in the DFT code, 10 runs (372 atoms): 172 to 647 s each on 16 vCPUs (AMD EPYC, Intel Xeon)."]}